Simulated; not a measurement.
{"formula": "Ag", "space_group": "Fm-3m", "property": "relaxed structure and ground state", "method": {"name": "PBEsol", "program": "dft", "in_general": "The crystal is relaxed with density functional theory in a plane-wave PAW code, using PBEsol, a GGA functional, with spin. DFT starts from a learned potential's guess (PET-MAD or PET-OMat) where that lies near the starting structure, and from the starting structure too where the guess goes far. A few collinear magnetic orders are tried wherever a moment survives, and the relaxation keeps the starting symmetry unless such an order lowers it. All this is at 0 K, for perfectly ordered crystals, without zero-point energy, spin–orbit coupling, a Hubbard U or long-range dispersion forces."}, "structure": {"cell": {"a": 4.054}, "sites": [["Ag", "4a", 0, 0, 0]], "relaxed_in": "PBEsol", "starting_structure": "a measured one from the Crystallography Open Database", "before_relaxation": {"space_group": "Fm-3m", "cell": {"a": 4.086}, "sites": [["Ag", "4a", 0, 0, 0]]}}, "values": {"volume_Å3_per_atom": 16.65, "density_g_per_cm3": 10.76, "formation_energy_eV_per_atom": 0.0, "band_gap_eV": 0.0, "magnetic_order": "none"}, "measured": ["Measured at 293 K: a = 4.086 Å (Suh et al., Journal of Materials Science, 1988; COD 9013045). The relaxed volume is 2.3% smaller."], "notes_on_the_results": {"notes": ["Relaxed Ag: space group Fm-3m, 1 atom in the primitive cell, 16.65 Å³ per atom, 10.76 g/cm³", "Neighbours: Ag has 12 Ag at 2.87 Å [cuboctahedron].", "Formation energy: 0.000 eV per atom, from fcc Ag (space group Fm-3m).", "Magnetism: no moments. No lower state came from starting with parallel spins.", "Band gap (PBEsol): none, so it is a metal. The density of states at the Fermi level, averaged over about 0.1 eV, is 0.26 per eV per atom."]}, "run_times": {"this_calculation": ["PBEsol single point, 3 runs (1 atom): from 1 s (8×8×8 k-mesh, spin-polarised) to 3 s (15×15×15 k-mesh, spin-polarised, light settings) on 4 vCPUs, summing to 6 s.", "PBEsol relaxation, 2 runs (1 atom): 4 s (17×17×17 k-mesh, 6 steps) and 10 s (23×23×23 k-mesh, 4 steps) on 4 vCPUs.", "PBEsol single point with band energies (1 atom, 14×14×14 k-mesh, bands at 376 k-points): 3 s on 4 vCPUs (AMD EPYC).", "Together these used 92 vCPU-seconds."]}}